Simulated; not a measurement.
{"formula": "Ca7SCl12", "space_group": "R-3", "property": "spin–orbit splittings at the band edges", "method": {"name": "r²SCAN with spin–orbit coupling", "program": "dft", "known_error": "In our tests on 11 semiconductors with no atom heavier than tellurium, r²SCAN's split-off energies were typically 5% under the measured ones (in Carrier and Wei, arXiv:cond-mat/0403409), while its gaps are usually too narrow, and its spin splittings have had only one test against measurement (Sakano et al., arXiv:1205.3005)."}, "notes": ["The bands, and so the gap, were made self-consistent with spin–orbit coupling, with no atom moved.", "The crystal has an inversion, which with time reversal keeps every level twofold, so no band's spins are split.", "Coordinates of k are in the reciprocal axes of the conventional cell.", "The remaining notes are on the crystal's structure and ground state.", "The gap of a halide in r²SCAN+rVV10 is typically 25 to 35% too narrow, by our tests."], "structure": {"cell": {"a": 14.154, "c": 9.823}, "sites": [["Ca", "3a", 0, 0, 0], ["Ca", "18f", 0.0398, 0.1816, 0.3314], ["S", "3b", 0, 0, 0.5], ["Cl", "18f", 0.0304, 0.584, 0.1559], ["Cl", "18f", 0.0394, 0.167, 0.8281]], "relaxed_in": "r²SCAN+rVV10", "starting_structure": "a calculated one from the Alexandria database"}, "values": {"r²SCAN_gap_without_the_coupling_eV": 5.2, "r²SCAN_gap_with_the_coupling_eV": 5.18, "valence_top_at": "Γ", "conduction_bottom_at": "zone-boundary point k = (0.5, 0.5, 0)", "valence_split_off_energy_eV": 0.07, "valence_spin_splitting_meV": 0, "valence_spin_splitting_coefficient_α_eV_Å": 0, "conduction_spin_splitting_meV": 0, "conduction_spin_splitting_coefficient_α_eV_Å": 0}, "ground_state": {"method": "r²SCAN+rVV10", "program": "dft", "energy_above_hull_meV_per_atom": 41, "magnetic_order": "none"}, "notes_on_the_results": {"notes": ["Without the coupling, the valence edge at Γ has three levels within 34 meV. With it, the second pair of levels there lies 18 meV lower than the first, and the third 85 meV lower. That fits one threefold level which the crystal field has split, with a split-off energy of 70 meV, though the levels' orbitals weren't examined.", "Without the coupling, the conduction edge isn't a threefold level that lies clear of the other bands, so it gets no split-off energy."]}, "run_times": {"this_property": ["r²SCAN single point (20 atoms, 3×3×3 k-mesh): 23 s on 4 vCPUs (Intel Xeon).", "r²SCAN single point (20 atoms, 80 k-points): 9 s on 16 vCPUs (Intel Xeon).", "r²SCAN single point with band energies, 2 runs (20 atoms, 3×3×3 k-mesh): 16 s (bands at 47 k-points) and 16 s (bands at 32 k-points) on 16 vCPUs (Intel Xeon).", "r²SCAN+SOC single point with band energies (20 atoms, 3×3×3 k-mesh, with a search for the band edges over many further k-points): 17 s on 16 vCPUs (Intel Xeon).", "Together these used 17 vCPU-minutes."]}}